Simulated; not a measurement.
{"formula": "BaSn5Te6", "space_group": "C2/m", "property": "orbital make-up of the electronic states", "method": {"name": "r²SCAN+rVV10, with Löwdin's projections of the states", "program": "our DFT code", "known_error": "In our tests on 61 crystals, our DFT code and VASP agreed within 0.05 eV on a centre and 1 point on a share nine times in ten, but another choice of orbitals often changes a share by 10 to 60% of itself, and typically moves a centre by 0.1 eV, or by 0.3 for an early metal's d and 0.7 for a metal's p."}, "notes": ["Our DFT code projects the states on free atoms' orbitals, made orthogonal by Löwdin's method, and our own script averages over energy, so counts and shares are approximate.", "A shell's centre is the mean energy of the middle 80% of its filled states, over all its element's atoms, and its marks are the means around their 10% and 90% points. Its count includes its share of the bonds, so a formally empty shell has one too.", "Energies are from the valence-band top, and states are counted down to −17 eV. A shell may have gaps between its marks, so its centre is a mean and needn't be a level. Weight in a distant band can pull a mark far out, and the centre too.", "The shares of the highest filled and the lowest empty state are means over any states that are degenerate with them. Those within 0.3 eV can differ, since a flatter band nearby can outweigh that state.", "The rest of the states lies in shells that aren't named, such as most elements' outer s, or in no orbital, as between the atoms. Most metals' empty p shells aren't projected on, so their neighbours' counts and shares take in part of that weight.", "The empty d shell of Ba is projected on for the shares, and not for the counts.", "The d shell of Ba is wide enough to take in part of the neighbours' states, so its weight in the filled states can be too high.", "These states are calculated without spin–orbit coupling, which would split Ba 5p, Sn 5p and Te 5p.", "The remaining notes are on the crystal's structure and ground state.", "Without spin–orbit coupling, a narrow gap in r²SCAN+rVV10 of a compound of Sb, Te, Hg or Tl can be too wide as well as too narrow.", "With spin–orbit coupling a gap in r²SCAN+rVV10 is usually too narrow, so it needn't be nearer the real one than the gap without."], "structure": {"cell": {"a": 7.958, "b": 13.688, "c": 7.897, "beta": 109.41}, "sites": [["Ba", "2a", 0, 0, 0], ["Sn", "2d", 0, 0.5, 0.5], ["Sn", "4g", 0, 0.3349, 0], ["Sn", "4h", 0, 0.1647, 0.5], ["Te", "4i", 0.267, 0, 0.747], ["Te", "8j", 0.2378, 0.3254, 0.7396]], "relaxed_in": "r²SCAN+rVV10", "starting_structure": "a calculated one from the Alexandria database"}, "values": {"filled_shells": {"Ba 5p": {"electrons_per_atom": 6.0, "centre_eV": -13.74, "lower_mark_eV": -13.8, "upper_mark_eV": -12.7}, "Sn 5s": {"electrons_per_atom": 1.9, "centre_eV": -6.21, "lower_mark_eV": -9.0, "upper_mark_eV": -0.9}, "Sn 5p": {"electrons_per_atom": 1.9, "centre_eV": null, "lower_mark_eV": null, "upper_mark_eV": -1.5}, "Te 5s": {"electrons_per_atom": 1.8, "centre_eV": -11.22, "lower_mark_eV": -12.0, "upper_mark_eV": -8.3}, "Te 5p": {"electrons_per_atom": 4.5, "centre_eV": -2.6, "lower_mark_eV": -5.7, "upper_mark_eV": -0.9}}, "shares_within_0.3_eV_of_the_valence_band_top_percent": {"Te 5p": 54, "Sn 5s": 29, "Sn 5p": 8, "Ba 5d": 6, "Te 5s": 1, "the rest": 3}, "shares_within_0.3_eV_of_the_conduction_band_bottom_percent": {"Sn 5p": 78, "Te 5s": 11, "Te 5p": 5, "Sn 5s": 1, "Ba 5d": 1, "the rest": 4}, "shares_of_the_highest_filled_state_percent": {"Te 5p": 55, "Sn 5s": 34, "Ba 5d": 8, "Te 5s": 1, "the rest": 3}, "shares_of_the_lowest_empty_state_percent": {"Sn 5p": 78, "Te 5s": 18, "the rest": 5}}, "ground_state": {"method": "r²SCAN+rVV10", "program": "our DFT code", "energy_above_hull_meV_per_atom": 41, "magnetic_order": "none"}, "notes_on_the_results": {"notes": ["Part of Sn 5p lies far down, among the s bands, which pull its lower mark down to −10.2 eV, and can pull its centre too, which comes out at −3.70 eV, so neither is given as a value.", "The highest energy at which Ba 5p holds most of the states is −13.67 eV, and the next band begins 1.15 eV above that."]}, "run_times": {"this_property": ["Our DFT code, r²SCAN+rVV10 single point with density of states, 2 runs (12 atoms, 100 k-points, 648-point k-mesh for the density of states): 57 to 58 s each on 16 vCPUs (AMD EPYC).", "Of these, the runs added for the analysis of the shells (methods run: r²SCAN+rVV10) used 15 vCPU-minutes.", "Of these, the runs added for the analysis of the band edges (methods run: r²SCAN+rVV10) used 15 vCPU-minutes.", "A calculation may also rest on runs that weren't added for it."]}}